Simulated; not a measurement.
{"formula": "NaHBrCl", "space_group": "Cm", "property": "effective masses", "method": {"name": "r²SCAN+rVV10 without spin–orbit coupling or phonons, as the bare bands' conductivity masses, averaged over each edge's carriers at 300 K", "program": "The DFT code and BoltzTraP2 26.3.1", "known_error": "In our tests against HSE06 with spin–orbit coupling, r²SCAN's mean masses were 8% off for the electrons of 12 semiconductors and 13% off for the holes of nine, which were mostly too light."}, "notes": ["A carrier's mass is the harmonic mean over directions.", "The distance to the next band is the least at one k-point, among the states within 0.1 eV of the edge.", "The remaining notes are on the crystal's structure and ground state.", "The gap of a halide in r²SCAN+rVV10 is typically 25 to 35% too narrow, by our tests."], "caution": "The crystal's structure or ground state is in some doubt; see the notes after the results.", "values": {"electron_mass_mₑ": 0.38, "electron_masses_by_direction_mₑ": {"at 2° from c": 0.26, "along b": 0.49, "at 2° from the normal to the bc plane": 0.5}, "electron_density_of_states_mass_mₑ": 0.39, "effective_density_of_conduction_states_at_300_K_per_cm3": 6.2e+18, "conduction_bottom_at": "Γ", "distance_to_the_next_conduction_band_eV": 1.48, "hole_mass_mₑ": 2.7, "hole_masses_by_direction_mₑ": {"at 7° from a": 1.4, "along b": 3.2, "at 7° from the normal to the ab plane": 14}, "hole_density_of_states_mass_mₑ": 3.4, "effective_density_of_valence_states_at_300_K_per_cm3": 1.6e+20, "valence_top_at": "Γ", "distance_to_the_next_valence_band_eV": 0.04}, "structure": {"cell": {"a": 6.99, "b": 4.489, "c": 6.889, "beta": 122.17}, "sites": [["Na", "2a", 0, 0, 0], ["H", "2a", 0.5032, 0, 0.4706], ["Br", "2a", 0.5125, 0, 0.7439], ["Cl", "2a", 0.4807, 0, 0.2511]], "relaxed_in": "r²SCAN+rVV10", "starting_structure": "a calculated one from the Alexandria database"}, "ground_state": {"method": "r²SCAN+rVV10", "program": "dft", "energy_above_hull_meV_per_atom": 41, "magnetic_order": "none"}, "notes_on_the_results": {"notes": ["The remaining notes are on the crystal's structure and ground state.", "The crystal's relaxation moved far from the starting structure."]}, "run_times": {"this_property": ["r²SCAN+rVV10 single point with band energies, 5 runs (4 atoms, 100 k-points): from 14 s (bands at 163 k-points) to 18 s (bands at 320 k-points) on 4 vCPUs (Intel Xeon), summing to 84 s.", "BoltzTraP2, band interpolation and Boltzmann transport (4 atoms, 4 bands, 691 irreducible k-points): 12 s on 4 vCPUs (AMD EPYC).", "Together these used 6.4 vCPU-minutes."]}}